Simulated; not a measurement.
{"formula": "Y3ScO6", "space_group": "R-3", "property": "elastic stiffness", "method": {"name": "r²SCAN, from the stresses under strains of about 1% with the atoms relaxed, at 0 K", "program": "dft", "known_error": "In our tests of r²SCAN on semiconductors and insulators without moments, the bulk modulus was typically 6% from the measured one (167 crystals), and the shear modulus 4%, mostly too high (57)."}, "notes": ["The constants are the independent ones, in Voigt's notation, with x along a and y in the plane of a and b.", "The first three moduli are a polycrystal's, as Hill's means of Reuss's and Voigt's bounds, and they give the sound speeds and the Debye temperature. The hydrostatic bulk modulus is a single crystal's, in the limit of zero pressure. The minimum conductivity is Cahill's estimate of what vibrations alone would carry in the same solid fully disordered, at high temperature, and isn't the crystal's.", "An elastically stable crystal can still have unstable vibrations.", "The remaining notes are on the crystal's structure and ground state.", "The gap in r²SCAN is typically 20 to 30% too narrow, by our tests."], "values": {"bulk_modulus_GPa": 156, "shear_modulus_GPa": 68.3, "young_modulus_GPa": 179, "poisson_ratio": 0.31, "elastically_stable": true, "elastic_constants_GPa": {"C11": 266, "C12": 95.7, "C13": 119, "C33": 207, "C44": 65.4, "C14": -3.4, "C15": 9.3}, "density_g_per_cm3": 4.8, "hydrostatic_bulk_modulus_GPa": 155, "bulk_modulus_bounds_GPa": [155, 156], "shear_modulus_bounds_GPa": [66.5, 70.2], "universal_anisotropy_index": 0.28, "bulk_over_shear_modulus": 2.28, "young_moduli_along_x_y_z_GPa": [192, 192, 128], "linear_compressibilities_along_x_y_z_per_TPa": [1.89, 1.89, 2.67], "longitudinal_sound_speed_km_per_s": 7.17, "transverse_sound_speed_km_per_s": 3.77, "mean_sound_speed_km_per_s": 4.22, "debye_temperature_K": 520, "minimum_lattice_thermal_conductivity_W_per_m_K": 1.4}, "structure": {"cell": {"a": 9.444, "c": 10.956}, "sites": [["Y", "18f", 0.0412, 0.267, 0.2058], ["Sc", "3a", 0, 0, 0], ["Sc", "3b", 0, 0, 0.5], ["O", "18f", 0.0277, 0.1856, 0.8797], ["O", "18f", 0.0274, 0.2092, 0.4033]], "relaxed_in": "r²SCAN", "starting_structure": "a calculated one from the Materials Cloud three-dimensional crystals database, as copied in the data set Massive Atomic Diversity"}, "ground_state": {"method": "r²SCAN", "program": "dft", "energy_above_hull_meV_per_atom": 0, "magnetic_order": "none"}, "run_times": {"this_property": ["r²SCAN relaxation in a fixed cell for the elastic constants, 5 runs (20 atoms, 81 k-points): from 7 s (3 steps) to 50 s (5 steps) on 16 vCPUs (AMD EPYC), summing to 2.4 min."]}}